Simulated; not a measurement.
{"formula": "C9H7N5", "space_group": "P-1", "property": "effective masses", "method": {"name": "r²SCAN+rVV10 without spin–orbit coupling or phonons, as the bare bands' conductivity masses, averaged over each edge's carriers at 300 K", "program": "The DFT code and BoltzTraP2 26.3.1"}, "notes": ["A carrier's mass is the harmonic mean over directions.", "The distance to the next band is the least at one k-point, among the states within 0.1 eV of the edge.", "Coordinates of k are in the reciprocal axes of the conventional cell.", "The remaining notes are on the crystal's structure and ground state.", "In a crystal of molecules, the gap in r²SCAN+rVV10 was typically 35 to 45% narrower than by G₀W₀ in our tests."], "values": {"electron_mass_mₑ": 3.3, "electron_masses_by_direction_mₑ": {"at 14° from [110]": 1.8, "at 20° from the normal to the bc plane": 4.1, "at 15° from the normal to the ab plane": 8.4}, "electron_density_of_states_mass_mₑ": 3.4, "effective_density_of_conduction_states_at_300_K_per_cm3": 1.6e+20, "conduction_bottom_at": "zone-boundary point k = (0.5, 0, 0.5)", "distance_to_the_next_conduction_band_eV": 0.0, "hole_mass_mₑ": 4.4, "hole_masses_by_direction_mₑ": {"along b": 2.1, "at 26° from the normal to the bc plane": 6.8, "at 13° from [1−11]": 19}, "hole_density_of_states_mass_mₑ": 6.9, "effective_density_of_valence_states_at_300_K_per_cm3": 4.6e+20, "valence_top_at": "near k = (0.41, 0, −0.07)", "distance_to_the_next_valence_band_eV": 0.0}, "structure": {"cell": {"a": 5.673, "b": 7.107, "c": 11.069, "alpha": 78.58, "beta": 77.75, "gamma": 73.15}, "sites": [["C", "2i", 0.0644, 0.2613, 0.1424], ["C", "2i", 0.097, 0.5107, 0.2517], ["C", "2i", 0.1338, 0.3718, 0.7759], ["C", "2i", 0.1681, 0.6216, 0.8853], ["C", "2i", 0.1697, 0.0763, 0.0969], ["C", "2i", 0.1972, 0.3272, 0.2113], ["C", "2i", 0.2429, 0.1737, 0.7299], ["C", "2i", 0.2659, 0.4388, 0.844], ["C", "2i", 0.2559, 0.7807, 0.5071], ["H", "2i", 0.0658, 0.7752, 0.5448], ["H", "2i", 0.0995, 0.1202, 0.7061], ["H", "2i", 0.2001, 0.5628, 0.3043], ["H", "2i", 0.2653, 0.6741, 0.9407], ["H", "2i", 0.3394, 0.0638, 0.799], ["H", "2i", 0.3764, 0.237, 0.2336], ["H", "2i", 0.4443, 0.3458, 0.8662], ["N", "2i", 0.2551, 0.9262, 0.0591], ["N", "2i", 0.3384, 0.8177, 0.3854], ["N", "2i", 0.3618, 0.23, 0.5036], ["N", "2i", 0.4254, 0.1901, 0.6158], ["N", "2i", 0.4357, 0.7516, 0.5762]], "relaxed_in": "r²SCAN+rVV10", "starting_structure": "a measured one from the Crystallography Open Database"}, "ground_state": {"method": "r²SCAN+rVV10", "program": "dft", "energy_above_hull_meV_per_atom": 303, "magnetic_order": "none"}, "notes_on_the_results": {"notes": ["The remaining notes are on the crystal's structure and ground state.", "Its volume ends 8% smaller than in the measured structure from which it began. The calculation leaves out thermal and zero-point expansion."], "on_the_method": {"known_error": "We have no test on crystals of molecules or on bands as narrow as its electrons' and holes', whose masses depend strongly on the functional, and whose real carriers often hop as small polarons."}}, "run_times": {"this_property": ["r²SCAN+rVV10 single point with band energies, 6 runs (42 atoms, 24 k-points): from 5 s (bands at 1 k-point) to 25 s (bands at 320 k-points) on 16 vCPUs (AMD EPYC), summing to 98 s.", "BoltzTraP2, band interpolation and Boltzmann transport (42 atoms, 6 bands, 593 irreducible k-points): 6 s on 4 vCPUs (AMD EPYC).", "Together these used 27 vCPU-minutes."]}}